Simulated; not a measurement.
{"formula": "Y2CuGa3", "space_group": "P3m1", "property": "orbital make-up of the electronic states", "method": {"name": "r²SCAN, with Löwdin's projections of the states", "program": "our DFT code", "known_error": "In our tests on 61 crystals, our DFT code and VASP agreed within 0.05 eV on a centre and 1 point on a share nine times in ten, but another choice of orbitals often changes a share by 10 to 60% of itself, and typically moves a centre by 0.1 eV, or by 0.3 for an early metal's d and 0.7 for a metal's p."}, "notes": ["Our DFT code projects the states on free atoms' orbitals, made orthogonal by Löwdin's method, and our own script averages over energy, so counts and shares are approximate.", "A shell's centre is the mean energy of the middle 80% of its filled states, over all its element's atoms, and its marks are the means around their 10% and 90% points. Its count includes its share of the bonds, so a formally empty shell has one too.", "Energies are from the Fermi level, and states are counted down to −12 eV, or −17 for Y 4d, Ga 4s and Ga 4p. A shell may have gaps between its marks, so its centre is a mean and needn't be a level. Weight in a distant band can pull a mark far out, and the centre too.", "Densities of states are of both spins, and are converged to about 5%, except beside narrow peaks and in dips. Those at the Fermi level are averaged over about 0.1 eV, so beside a steep edge they take in its tail.", "The rest of the states lies in shells that aren't named, such as most elements' outer s, or in no orbital, as between the atoms. Most metals' empty p shells aren't projected on, so their neighbours' counts and shares take in part of that weight.", "The d shell of Y is wide enough to take in part of the neighbours' states, so its weight in the filled states and at the Fermi level can be too high."], "structure": {"cell": {"a": 4.333, "c": 7.286}, "sites": [["Y", "1a", 0, 0, 0], ["Y", "1a", 0, 0, 0.4692], ["Cu", "1b", "1/3", "2/3", 0.2003], ["Ga", "1b", "1/3", "2/3", 0.7789], ["Ga", "1c", "2/3", "1/3", 0.2518], ["Ga", "1c", "2/3", "1/3", 0.6888]], "relaxed_in": "r²SCAN", "starting_structure": "a calculated one from the Materials Project"}, "values": {"filled_shells": {"Y 4d": {"electrons_per_atom": 2.1, "centre_eV": -2.47, "lower_mark_eV": -6.7, "upper_mark_eV": -0.5}, "Cu 3d": {"electrons_per_atom": 9.7, "centre_eV": -3.25, "lower_mark_eV": -3.7, "upper_mark_eV": -2.6}, "Ga 4s": {"electrons_per_atom": 1.1, "centre_eV": -6.88, "lower_mark_eV": -9.1, "upper_mark_eV": -3.2}, "Ga 4p": {"electrons_per_atom": 2.4, "centre_eV": -2.7, "lower_mark_eV": -6.6, "upper_mark_eV": -0.8}}, "states_at_the_fermi_level_per_eV_per_atom": 0.2, "mean_states_per_eV_per_atom_in_ranges_from_the_fermi_level": {"−1.5 to 0 eV": 0.49, "−0.3 to 0 eV": 0.19, "0 to 0.3 eV": 0.25, "0 to 1.5 eV": 0.45}, "shares_at_the_fermi_level_percent": {"Y 4d": 58, "Ga 4p": 29, "Cu 3d": 5, "Ga 4s": 3, "the rest": 6}, "states_at_the_fermi_level_per_eV_per_atom_of_its_element": {"Y 4d": 0.34, "Cu 3d": 0.061, "Ga 4s": 0.011, "Ga 4p": 0.11}}, "ground_state": {"method": "r²SCAN", "program": "our DFT code", "energy_above_hull_meV_per_atom": 1, "magnetic_order": "none"}, "notes_on_the_results": {"notes": ["Within 1.5 eV of the Fermi level the density of states, per eV and atom and averaged over about 0.1 eV, is highest (0.73) at −0.85 eV. Within 1.5 eV of the Fermi level it is lowest (0.18) at −0.10 eV."]}, "run_times": {"this_property": ["Our DFT code, r²SCAN single point with density of states (6 atoms, 500 k-points, 2,916-point k-mesh for the density of states): 19 s on 16 vCPUs (AMD EPYC)."]}}